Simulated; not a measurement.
{"formula": "Mo3Rh6Pt", "space_group": "P2_1/m", "property": "plasma frequency and Fermi velocity", "method": {"name": "r²SCAN", "program": "The DFT code and BoltzTraP2 26.3.1", "known_error": "In our tests on 28 metals, its plasma frequencies missed the measured ones by 13% in the median and were mostly too high, most of all in the magnets Fe and FeSn, at 1.7 and 2.6 times the measured."}, "notes": ["BoltzTraP2 interpolated the bands from 11361 irreducible k-points. The sums over the Fermi surface are at 300 K, without spin–orbit coupling. The plasma frequency is Drude's, unscreened. All electrons are taken to have one mean free path λ, which isn't calculated. Correlations that make electrons heavier are left out."], "structure": {"cell": {"a": 7.277, "b": 4.362, "c": 9.479, "beta": 108.35}, "sites": [["Mo", "2e", 0.0997, 0.25, 0.2318], ["Mo", "2e", 0.2945, 0.25, 0.0311], ["Mo", "2e", 0.693, 0.25, 0.6305], ["Rh", "2e", 0.1049, 0.25, 0.7379], ["Rh", "2e", 0.3076, 0.25, 0.5376], ["Rh", "2e", 0.4954, 0.25, 0.3286], ["Rh", "2e", 0.506, 0.25, 0.8375], ["Rh", "2e", 0.6991, 0.25, 0.1328], ["Rh", "2e", 0.8988, 0.25, 0.9322], ["Pt", "2e", 0.8976, 0.25, 0.4332]], "relaxed_in": "r²SCAN", "starting_structure": "a calculated one from the Alexandria database"}, "values": {"plasma_frequency_eV": 3.0, "rms_fermi_velocity_1e5_m_per_s": 2.41, "resistivity_times_mean_free_path_1e-16_ohm_m2": 15.0, "lowest_plasma_frequency_eV": 2.4, "highest_plasma_frequency_eV": 3.52, "resistivity_times_mean_free_path_along_best_axis_1e-16_ohm_m2": 11.1, "resistivity_times_mean_free_path_along_worst_axis_1e-16_ohm_m2": 22.0}, "ground_state": {"method": "r²SCAN", "program": "dft", "energy_above_hull_meV_per_atom": 46, "magnetic_order": "none"}, "notes_on_the_results": {"notes": ["The plasma frequency is 3.52 eV along b, 2.99 at 5° from c and 2.40 at 5° from the normal to the bc plane, with a root mean square of 3.00. On their own k-mesh, these sums have 0.85 states per eV and atom at the Fermi level.", "The resistivity times λ is 11.1 × 10⁻¹⁶ Ω m² along b, 15.6 at 7° from c and 22.0 at 7° from the normal to the bc plane, with a harmonic mean of 15.0."]}, "run_times": {"this_property": ["r²SCAN single point with band energies, 37 runs (20 atoms, 144 k-points): from 26 s (bands at 80 k-points) to 3.9 min (bands at 598 k-points) on 16 vCPUs (Intel Xeon), summing to 54 min.", "BoltzTraP2, band interpolation and Boltzmann transport, 4 runs (20 atoms, 12 bands): from 3 s (80 irreducible k-points) to 13 s (1,441 irreducible k-points) on 4 vCPUs (AMD EPYC), summing to 23 s.", "BoltzTraP2, band interpolation and Boltzmann transport, 2 runs (20 atoms, 12 bands): 38 s (4,005 irreducible k-points) and 4.7 min (11,361 irreducible k-points) on 32 vCPUs (AMD EPYC).", "Together these used 17 vCPU-hours."]}}